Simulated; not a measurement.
{"formula": "AgAl3As2Se2", "space_group": "P-4m2", "property": "point defect", "of": {"defect": "Sr on Ag's site"}, "method": {"name": "r²SCAN supercell at one k-point, searched from several starting structures in PBEsol, corrected for its size, and set against HSE06's band edges", "program": "VASP 6.6.1, with our DFT code for the band edges and the permittivity, and pydefect 0.10.1 for the correction", "known_error": "Twenty donors' levels were 0.15 eV from measured ones on average, but the seven deeper than 0.1 eV were 0.4 off and the worst 1.4; formation energies were 0.5 eV off for Schottky and Frenkel pairs, nearly all in halides, and a like calculation of neutral oxygen vacancies was 0.8 eV off."}, "notes": ["Charges from +1 to −1 were calculated, in a supercell of 64 atoms whose images lie 11.3 Å apart. There, at one mean-value k-point, away from Γ, VASP relaxed eleven defect structures with PBEsol, and then, with r²SCAN, the best at each charge that the defect held. A relaxation stops, often at its first step in the second functional, once it is predicted to gain under 4 meV more in the first or 8 meV in the second, and that gain is counted. One that runs out of steps may have up to 50 meV left. The size correction (after Kumagai and Oba) uses a static permittivity of 8.9 to 9.4 by axis.", "Only the nearest neighbours are listed, so longer bonds may be left out.", "The remaining notes are on the crystal's structure and ground state.", "r²SCAN puts Cu's and Ag's filled d levels too high, so such a compound's gap is typically 0.6 to 1.1 eV too narrow, and can close."], "structure": {"cell": {"a": 3.989, "c": 11.963}, "sites": [["Ag", "1a", 0, 0, 0], ["Al", "1d", 0, 0, 0.5], ["Al", "2f", 0.5, 0.5, 0.2622], ["As", "2g", 0, 0.5, 0.3806], ["Se", "2g", 0, 0.5, 0.8536]], "relaxed_in": "r²SCAN", "starting_structure": "a calculated one, made by putting other elements into a structure from the Materials Project or the Crystallography Open Database and relaxing it with the learned potential PET-OMat"}, "values": {"host_band_gap_eV": 2.06, "stable_charges": [1, 0], "transition_levels": [{"charges": "+1/0", "above_valence_band_eV": 2.03, "below_conduction_band_eV": 0.03, "kind": "shallow donor"}], "formation_energy_with_fermi_level_at_valence_band_top_eV": {"+1": 0.79, "0": 2.82, "-1": 5.55}, "formation_energy_with_fermi_level_in_mid_gap_eV": 1.82, "growth_for_these_energies": {"favours_the_defect": "most", "chemical_potentials_from_elements_at_0_K_eV": {"Sr": -4.42, "Ag": 0.0}, "in_equilibrium_with": ["the phases into which the crystal would decompose, in its place", "elemental Ag", "solid AgAlSe₂ from the Materials Project", "solid SrAl₂Se₄ from the Materials Project"]}}, "ground_state": {"method": "r²SCAN", "program": "our DFT code", "energy_above_hull_meV_per_atom": 18, "magnetic_order": "none"}, "notes_on_the_results": {"notes": ["Aligned by the mean electrostatic potential, HSE06's valence-band top lies 0.34 eV below r²SCAN's, and its conduction-band bottom 0.08 eV above r²SCAN's, whose gap is 1.64 eV with the supercell's settings. Unless it is said below, a deep level stays put while those edges move, so its depth changes by that edge's shift.", "The level (+1/0) is shallow: no deeper state of its electron was found by a search that began in PBEsol, and a hydrogen-like model with a calculated band mass of 0.18 free-electron masses binds it by roughly 0.029 eV. No negative state was found to be stable in the gap (though the crossing (+1/−1) lies only 0.32 eV inside the conduction band).", "At a charge of +1, it has 4 Se at 2.89 Å, where Ag had 4 Se at 2.65 Å.", "At a charge of −1 it or the atoms near it can rearrange, but the best such structure that was found misses being stable by 0.66 eV where it comes nearest: it has 4 Se at 2.89 to 2.99 Å and 2 Al at 3.47 Å, where Ag had 4 Se at 2.65 Å, and lies 0.3 Å off the site, and 2 Al atoms have moved 0.7 Å towards the defect's site.", "These energies put the crystal 18 meV per atom above its competing phases of other formulas, which is within the functional's error, so it is taken as level with them, which narrows the chemical potentials' range or fixes them.", "At a charge of −1 the extra electrons spread widely from each of the search's usual starting structures that settled in PBEsol, whose conduction band lies too low. So four distorted starting structures were relaxed again at a k-point where that band lies 0.44 eV higher. The lowest structure that kept those electrons localised was relaxed in r²SCAN at the usual k-point, and kept them there too."]}, "run_times": {"this_property": ["Our DFT code, r²SCAN single point (8 atoms, 50 k-points): 8 s on 4 vCPUs (AMD EPYC).", "Our DFT code, HSE06 single point with band energies (8 atoms, 50 k-points, bands at 2 k-points): 29 s on 16 vCPUs (AMD EPYC).", "Our DFT code, r²SCAN single point with band energies (8 atoms, 150 k-points, bands at 4 k-points): 11 s on 4 vCPUs (AMD EPYC).", "Our DFT code, r²SCAN DFPT Γ-point phonons, permittivity and Born charges with their ground state (8 atoms, 100 k-points, further k-points of its own for the field's response): 30 s on 16 vCPUs (AMD EPYC).", "pydefect, finite-size charge corrections, 11 runs: 2 to 3 s each on 4 vCPUs (AMD EPYC), summing to 29 s.", "Its runs, timed or not, include those on the perfect crystal, and any on an element, but not those behind its hull of competing phases."]}}